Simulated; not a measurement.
{"formula": "La6In2CO", "space_group": "Fm-3m", "property": "electric field gradients and quadrupole couplings", "method": {"name": "r²SCAN", "program": "dft", "known_error": "In our tests on 74 crystals, 83 quadrupole couplings of various elements lay typically 10% from the measured ones, and within 25% four times in five, though small ones can be far off."}, "notes": ["The gradients are for atoms at rest. Vzz is the tensor's principal value of largest size. A coupling is the size of eQVzz/h, for the isotope's tabulated quadrupole moment Q (Stone, IAEA, INDC(NDS)-0833, 2021).", "Spin–orbit coupling is left out, which can move the gradients at and beside In. In our tests it moved some heavy elements' by next to nothing, and Bi's in Bi₂Se₃ by over half."], "values": {"sites": {"La": {"Vzz_1e21_V_per_m2": -20.3, "asymmetry": 0.0, "Vzz_axis": "along ⟨100⟩ (along its bonds to C and O)", "isotope": "139La", "quadrupole_coupling_size_MHz": 101, "highest_NQR_line_MHz": 21.6}, "In": {"Vzz_1e21_V_per_m2": 0.0}, "C": {"Vzz_1e21_V_per_m2": 0.0}, "O": {"Vzz_1e21_V_per_m2": 0.0}}}, "structure": {"cell": {"a": 10.34}, "sites": [["La", "24e", 0.2487, 0, 0], ["In", "8c", 0.25, 0.25, 0.25], ["C", "4a", 0, 0, 0], ["O", "4b", 0.5, 0.5, 0.5]], "relaxed_in": "r²SCAN", "starting_structure": "a calculated one from the Alexandria database"}, "ground_state": {"method": "r²SCAN", "program": "dft", "energy_above_hull_meV_per_atom": 0, "magnetic_order": "none"}, "notes_on_the_results": {"notes": ["Among the atoms of La, Vzz lies along 3 different directions."]}, "run_times": {"this_property": ["r²SCAN single point with electric field gradients (10 atoms, 11×11×11 k-mesh): 10 s on 16 vCPUs (AMD EPYC).", "r²SCAN single point with electric field gradients (10 atoms, 9×9×9 k-mesh): 16 s on 4 vCPUs (AMD EPYC).", "Together these used 3.7 vCPU-minutes."]}}